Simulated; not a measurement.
{"material": "amorphous Zn₀.₉Ga₀.₁O₁.₀₅ on 4H-SiC", "family": "amorphous insulators on GaN and silicon carbide", "design": {"channel": "4H-SiC", "host": "Zn", "guest": "Ga", "share": 0.1, "nitrogen": 0}, "what": "one periodic stack of amorphous Zn₀.₉Ga₀.₁O₁.₀₅ and 4H-SiC(0001), with two interfaces", "formula": "Ga6Zn57C120H24O78Si120", "method": "Quenched from the melt with the learned potential PET-MAD, and partly relaxed in r²SCAN with the channel's inner planes held. The barriers use this stack's line-up, HSE06 edges for the channel, and dielectric-dependent PBE0 edges for the vibrating glass. The channel is two mirrored halves, whose backs are capped with hydrogen and face each other across a gap.", "check_against_measurements": {"summary": "Barriers for holes were compared with 18 photoemission values from three groups, mostly of simple oxides on GaN. A change of insulator within one group's values was 0.63 eV off, against 1.03 eV for predicting no change, but among the metal oxides alone it was hardly better than predicting no change. Barriers for electrons failed the same check (1.6 eV off, no better than no change), and oxynitrides, the interface's own dipole and the other properties are unchecked.", "properties": {"barrier for holes": {"bar": "missed, with an error in a change of 0.63 eV, where 0.5 was allowed and predicting no change gives 1.03", "least_change_taken_as_resolved": "0.65 eV"}}, "failed": {"barrier for electrons": "an error in a change of 1.63 eV, against a bar of 0.50 and 1.60 for predicting no change"}}, "known_limit": "Against 12 measured cases on GaN and SiC, ten of this method's conduction edges were within about 0.8 eV, as often high as low. MgO's was about 3 eV too low, and that of an oxide of Al and Ti 1.5 eV too high. So a change in the barrier for electrons between insulators was no better than predicting none.", "caveats": ["By our own rule, a cell is partly crystallised if its cations' strongest Bragg peak is over half a perfect crystal's. Glassy ones have 0.15 to 0.4 of it, and some lie between.", "The hybrid's gaps of these glasses can miss those of real films by about 2 eV either way. Silica's is 9.9 eV against a measured 8.9 (Afanas'ev and Stesmans, 2000), and MgO's barriers on GaN are 2.3 eV for holes and 0.1 for electrons, against a measured 1.2 and 2.8 (Supardan and colleagues, 2019)."], "quench_ps": 15.0, "partly_crystallised": false, "strongest_bragg_peak_of_the_cations": 0.228, "barriers_ev": {"electrons": -1.806, "holes": 1.654}, "r2scan_gap_at_one_k_point_ev": 1.398, "largest_force_left_ev_angstrom": 0.067, "structure_from_learned_potential": {"lattice_angstrom": [[9.228, 5.328, 0.0], [-9.228, 5.328, 0.0], [0.0, 0.0, 46.916]], "sites_fractional": [["Si", 0.9992, 0.4969, 0.5847], ["Si", 0.1686, 0.832, 0.5837], ["Si", 0.9991, 0.0003, 0.585], ["Si", 0.165, 0.3339, 0.5846], ["Si", 0.331, 0.6642, 0.5816], ["Si", 0.3323, 0.1685, 0.5856], ["Si", 0.5022, 0.5014, 0.584], ["Si", 0.6662, 0.833, 0.5842], ["Si", 0.4981, 0.9991, 0.5838], ["Si", 0.6662, 0.3317, 0.5854], ["Si", 0.8386, 0.6699, 0.5846], ["Si", 0.8297, 0.1637, 0.5852], ["C", 0.1638, 0.6637, 0.57], ["C", 0.333, 0.0016, 0.571], ["C", 0.1652, 0.1669, 0.5714], ["C", 0.3336, 0.4977, 0.5703], ["C", 0.4998, 0.8328, 0.5703], ["C", 0.5008, 0.3335, 0.5714], ["C", 0.6696, 0.6678, 0.5711], ["C", 0.8326, 0.9994, 0.5713], ["C", 0.6658, 0.1662, 0.571], ["C", 0.8335, 0.4997, 0.5717], ["C", 0.0024, 0.8356, 0.5709], ["C", 0.9974, 0.3308, 0.5711], ["Si", 0.1655, 0.6659, 0.5301], ["Si", 0.3332, 0.0007, 0.5307], ["Si", 0.1663, 0.1666, 0.531], ["Si", 0.3332, 0.499, 0.5303], ["Si", 0.5003, 0.8336, 0.5303], ["Si", 0.5001, 0.3331, 0.5309], ["Si", 0.6673, 0.6669, 0.5307], ["Si", 0.8333, 0.0001, 0.5308], ["Si", 0.6666, 0.1669, 0.5308], ["Si", 0.8332, 0.4998, 0.531], ["Si", 0.0004, 0.8339, 0.5306], ["Si", 0.9993, 0.3327, 0.5308], ["C", 0.1667, 0.5, 0.5171], ["C", 0.3333, 0.8333, 0.5171], ["C", 0.1667, 1.0, 0.5171], ["C", 0.3333, 0.3333, 0.5171], ["C", 0.5, 0.6667, 0.5171], ["C", 0.5, 0.1667, 0.5171], ["C", 0.6667, 0.5, 0.5171], ["C", 0.8333, 0.8333, 0.5171], ["C", 0.6667, 1.0, 0.5171], ["C", 0.8333, 0.3333, 0.5171], ["C", 0.0, 0.6667, 0.5171], ["C", 0.0, 0.1667, 0.5171], ["Si", 0.1667, 0.5, 0.4768], ["Si", 0.3333, 0.8333, 0.4768], ["Si", 0.1667, 1.0, 0.4768], ["Si", 0.3333, 0.3333, 0.4768], ["Si", 0.5, 0.6667, 0.4768], ["Si", 0.5, 0.1667, 0.4768], ["Si", 0.6667, 0.5, 0.4768], ["Si", 0.8333, 0.8333, 0.4768], ["Si", 0.6667, 1.0, 0.4768], ["Si", 0.8333, 0.3333, 0.4768], ["Si", 0.0, 0.6667, 0.4768], ["Si", 0.0, 0.1667, 0.4768], ["C", 0.1667, 0.6667, 0.4633], ["C", 0.3333, 0.0, 0.4633], ["C", 0.1667, 0.1667, 0.4633], ["C", 0.3333, 0.5, 0.4633], ["C", 0.5, 0.8333, 0.4633], ["C", 0.5, 0.3333, 0.4633], ["C", 0.6667, 0.6667, 0.4633], ["C", 0.8333, 0.0, 0.4633], ["C", 0.6667, 0.1667, 0.4633], ["C", 0.8333, 0.5, 0.4633], ["C", 0.0, 0.8333, 0.4633], ["C", 0.0, 0.3333, 0.4633], ["Si", 0.1667, 0.6667, 0.4231], ["Si", 0.3333, 0.0, 0.4231], ["Si", 0.1667, 0.1667, 0.4231], ["Si", 0.3333, 0.5, 0.4231], ["Si", 0.5, 0.8333, 0.4231], ["Si", 0.5, 0.3333, 0.4231], ["Si", 0.6667, 0.6667, 0.4231], ["Si", 0.8333, 0.0, 0.4231], ["Si", 0.6667, 0.1667, 0.4231], ["Si", 0.8333, 0.5, 0.4231], ["Si", 0.0, 0.8333, 0.4231], ["Si", 0.0, 0.3333, 0.4231], ["C", 1.0, 0.5, 0.4098], ["C", 0.1667, 0.8333, 0.4098], ["C", 0.0, 0.0, 0.4098], ["C", 0.1667, 0.3333, 0.4098], ["C", 0.3333, 0.6667, 0.4098], ["C", 0.3333, 0.1667, 0.4098], ["C", 0.5, 0.5, 0.4098], ["C", 0.6667, 0.8333, 0.4098], ["C", 0.5, 1.0, 0.4098], ["C", 0.6667, 0.3333, 0.4098], ["C", 0.8333, 0.6667, 0.4098], ["C", 0.8333, 0.1667, 0.4098], ["Si", 1.0, 0.5, 0.3694], ["Si", 0.1667, 0.8333, 0.3694], ["Si", 0.0, 0.0, 0.3694], ["Si", 0.1667, 0.3333, 0.3694], ["Si", 0.3333, 0.6667, 0.3694], ["Si", 0.3333, 0.1667, 0.3694], ["Si", 0.5, 0.5, 0.3694], ["Si", 0.6667, 0.8333, 0.3694], ["Si", 0.5, 1.0, 0.3694], ["Si", 0.6667, 0.3333, 0.3694], ["Si", 0.8333, 0.6667, 0.3694], ["Si", 0.8333, 0.1667, 0.3694], ["C", 0.1667, 0.6667, 0.356], ["C", 0.3333, 0.0, 0.356], ["C", 0.1667, 0.1667, 0.356], ["C", 0.3333, 0.5, 0.356], ["C", 0.5, 0.8333, 0.356], ["C", 0.5, 0.3333, 0.356], ["C", 0.6667, 0.6667, 0.356], ["C", 0.8333, 0.0, 0.356], ["C", 0.6667, 0.1667, 0.356], ["C", 0.8333, 0.5, 0.356], ["C", 0.0, 0.8333, 0.356], ["C", 0.0, 0.3333, 0.356], ["H", 0.1667, 0.6667, 0.3332], ["H", 0.3333, 0.0, 0.3332], ["H", 0.1667, 0.1667, 0.3332], ["H", 0.3333, 0.5, 0.3332], ["H", 0.5, 0.8333, 0.3332], ["H", 0.5, 0.3333, 0.3332], ["H", 0.6667, 0.6667, 0.3332], ["H", 0.8333, 0.0, 0.3332], ["H", 0.6667, 0.1667, 0.3332], ["H", 0.8333, 0.5, 0.3332], ["H", 0.0, 0.8333, 0.3332], ["H", 0.0, 0.3333, 0.3332], ["Si", 0.0017, 0.5026, 0.9995], ["Si", 0.1663, 0.8372, 0.9994], ["Si", 0.9976, 0.9984, 0.0004], ["Si", 0.1648, 0.3371, 0.9993], ["Si", 0.3321, 0.6714, 0.998], ["Si", 0.3333, 0.1727, 0.0002], ["Si", 0.5011, 0.5045, 0.9994], ["Si", 0.6678, 0.8351, 0.9999], ["Si", 0.4979, 0.0046, 0.9997], ["Si", 0.6678, 0.3345, 0.0004], ["Si", 0.8343, 0.6667, 0.0002], ["Si", 0.8318, 0.1662, 0.9996], ["C", 0.1674, 0.6704, 0.0127], ["C", 0.3319, 0.0042, 0.013], ["C", 0.1655, 0.1693, 0.013], ["C", 0.3332, 0.5045, 0.0121], ["C", 0.4994, 0.8363, 0.0124], ["C", 0.5006, 0.3368, 0.0132], ["C", 0.6677, 0.6687, 0.0134], ["C", 0.8327, 0.0009, 0.0136], ["C", 0.6657, 0.1673, 0.0134], ["C", 0.8343, 0.5006, 0.0134], ["C", 1.0, 0.8335, 0.0136], ["C", 0.9985, 0.3347, 0.0132], ["Si", 0.1669, 0.6673, 0.0532], ["Si", 0.333, 0.0006, 0.0535], ["Si", 0.1665, 0.1672, 0.0534], ["Si", 0.3333, 0.5011, 0.053], ["Si", 0.4997, 0.8336, 0.0531], ["Si", 0.5001, 0.334, 0.0535], ["Si", 0.6668, 0.667, 0.0535], ["Si", 0.8331, 0.0001, 0.0536], ["Si", 0.6665, 0.1666, 0.0536], ["Si", 0.8337, 0.5, 0.0536], ["Si", 0.0001, 0.8332, 0.0537], ["Si", 0.9997, 0.3336, 0.0534], ["C", 0.1667, 0.5, 0.067], ["C", 0.3333, 0.8333, 0.067], ["C", 0.1667, 1.0, 0.067], ["C", 0.3333, 0.3333, 0.067], ["C", 0.5, 0.6667, 0.067], ["C", 0.5, 0.1667, 0.067], ["C", 0.6667, 0.5, 0.067], ["C", 0.8333, 0.8333, 0.067], ["C", 0.6667, 1.0, 0.067], ["C", 0.8333, 0.3333, 0.067], ["C", 0.0, 0.6667, 0.067], ["C", 0.0, 0.1667, 0.067], ["Si", 0.1667, 0.5, 0.1073], ["Si", 0.3333, 0.8333, 0.1073], ["Si", 0.1667, 1.0, 0.1073], ["Si", 0.3333, 0.3333, 0.1073], ["Si", 0.5, 0.6667, 0.1073], ["Si", 0.5, 0.1667, 0.1073], ["Si", 0.6667, 0.5, 0.1073], ["Si", 0.8333, 0.8333, 0.1073], ["Si", 0.6667, 1.0, 0.1073], ["Si", 0.8333, 0.3333, 0.1073], ["Si", 0.0, 0.6667, 0.1073], ["Si", 0.0, 0.1667, 0.1073], ["C", 0.1667, 0.6667, 0.1208], ["C", 0.3333, 0.0, 0.1208], ["C", 0.1667, 0.1667, 0.1208], ["C", 0.3333, 0.5, 0.1208], ["C", 0.5, 0.8333, 0.1208], ["C", 0.5, 0.3333, 0.1208], ["C", 0.6667, 0.6667, 0.1208], ["C", 0.8333, 0.0, 0.1208], ["C", 0.6667, 0.1667, 0.1208], ["C", 0.8333, 0.5, 0.1208], ["C", 0.0, 0.8333, 0.1208], ["C", 0.0, 0.3333, 0.1208], ["Si", 0.1667, 0.6667, 0.161], ["Si", 0.3333, 0.0, 0.161], ["Si", 0.1667, 0.1667, 0.161], ["Si", 0.3333, 0.5, 0.161], ["Si", 0.5, 0.8333, 0.161], ["Si", 0.5, 0.3333, 0.161], ["Si", 0.6667, 0.6667, 0.161], ["Si", 0.8333, 0.0, 0.161], ["Si", 0.6667, 0.1667, 0.161], ["Si", 0.8333, 0.5, 0.161], ["Si", 0.0, 0.8333, 0.161], ["Si", 0.0, 0.3333, 0.161], ["C", 1.0, 0.5, 0.1743], ["C", 0.1667, 0.8333, 0.1743], ["C", 0.0, 0.0, 0.1743], ["C", 0.1667, 0.3333, 0.1743], ["C", 0.3333, 0.6667, 0.1743], ["C", 0.3333, 0.1667, 0.1743], ["C", 0.5, 0.5, 0.1743], ["C", 0.6667, 0.8333, 0.1743], ["C", 0.5, 1.0, 0.1743], ["C", 0.6667, 0.3333, 0.1743], ["C", 0.8333, 0.6667, 0.1743], ["C", 0.8333, 0.1667, 0.1743], ["Si", 1.0, 0.5, 0.2147], ["Si", 0.1667, 0.8333, 0.2147], ["Si", 0.0, 0.0, 0.2147], ["Si", 0.1667, 0.3333, 0.2147], ["Si", 0.3333, 0.6667, 0.2147], ["Si", 0.3333, 0.1667, 0.2147], ["Si", 0.5, 0.5, 0.2147], ["Si", 0.6667, 0.8333, 0.2147], ["Si", 0.5, 1.0, 0.2147], ["Si", 0.6667, 0.3333, 0.2147], ["Si", 0.8333, 0.6667, 0.2147], ["Si", 0.8333, 0.1667, 0.2147], ["C", 0.1667, 0.6667, 0.2281], ["C", 0.3333, 0.0, 0.2281], ["C", 0.1667, 0.1667, 0.2281], ["C", 0.3333, 0.5, 0.2281], ["C", 0.5, 0.8333, 0.2281], ["C", 0.5, 0.3333, 0.2281], ["C", 0.6667, 0.6667, 0.2281], ["C", 0.8333, 0.0, 0.2281], ["C", 0.6667, 0.1667, 0.2281], ["C", 0.8333, 0.5, 0.2281], ["C", 0.0, 0.8333, 0.2281], ["C", 0.0, 0.3333, 0.2281], ["H", 0.1667, 0.6667, 0.2509], ["H", 0.3333, 0.0, 0.2509], ["H", 0.1667, 0.1667, 0.2509], ["H", 0.3333, 0.5, 0.2509], ["H", 0.5, 0.8333, 0.2509], ["H", 0.5, 0.3333, 0.2509], ["H", 0.6667, 0.6667, 0.2509], ["H", 0.8333, 0.0, 0.2509], ["H", 0.6667, 0.1667, 0.2509], ["H", 0.8333, 0.5, 0.2509], ["H", 0.0, 0.8333, 0.2509], ["H", 0.0, 0.3333, 0.2509], ["Zn", 0.5959, 0.3374, 0.8876], ["O", 0.7865, 0.4669, 0.867], ["O", 0.1571, 0.3347, 0.9646], ["O", 0.6939, 0.5088, 0.666], ["Zn", 0.3404, 0.5117, 0.6419], ["Zn", 0.5592, 0.776, 0.6901], ["O", 0.3012, 0.8211, 0.9011], ["O", 0.9578, 0.3392, 0.8232], ["Zn", 0.3763, 0.9657, 0.8183], ["O", 0.0034, 0.665, 0.9135], ["Ga", 0.4979, 0.0586, 0.7504], ["O", 0.2362, 0.9682, 0.8424], ["Zn", 0.9094, 0.9581, 0.8519], ["O", 0.7902, 0.062, 0.7834], ["O", 0.0606, 0.9633, 0.7593], ["O", 0.4924, 0.3303, 0.8495], ["Zn", 0.8107, 0.1483, 0.8219], ["O", 0.004, 0.1677, 0.6665], ["O", 0.9373, 0.7646, 0.7202], ["O", 0.8383, 0.663, 0.9653], ["Zn", 0.4864, 0.991, 0.8978], ["Zn", 0.9912, 0.8352, 0.9387], ["Ga", 0.634, 0.8844, 0.7722], ["Zn", 0.2815, 0.1693, 0.8366], ["Zn", 0.0448, 0.823, 0.8243], ["Zn", 0.7389, 0.7325, 0.8], ["Zn", 0.3398, 0.6517, 0.8087], ["O", 0.9669, 0.8166, 0.8644], ["O", 0.3042, 0.4657, 0.8266], ["O", 0.6716, 0.1987, 0.7333], ["O", 0.1619, 0.3419, 0.6197], ["O", 0.9323, 0.41, 0.7591], ["O", 0.496, 0.9924, 0.6184], ["O", 0.5085, 0.8909, 0.7463], ["O", 0.325, 0.6595, 0.6162], ["Zn", 0.0353, 0.5154, 0.6997], ["O", 0.6793, 0.6163, 0.833], ["O", 0.1337, 0.4972, 0.8759], ["Zn", 0.6804, 0.1765, 0.9386], ["O", 0.0405, 0.6463, 0.6695], ["Zn", 0.4782, 0.5187, 0.8488], ["O", 0.7447, 0.9968, 0.8497], ["O", 0.1694, 0.8207, 0.6182], ["O", 0.1221, 0.2481, 0.7693], ["O", 0.2302, 0.2183, 0.7173], ["Zn", 0.8186, 0.987, 0.9289], ["Zn", 0.1135, 0.8143, 0.6976], ["O", 0.3304, 0.6876, 0.9626], ["O", 0.3505, 0.0765, 0.7357], ["Zn", 0.1051, 0.1133, 0.8915], ["Zn", 0.7532, 0.416, 0.7551], ["Zn", 0.5764, 0.5748, 0.7456], ["O", 0.1062, 0.1654, 0.8532], ["O", 0.6794, 0.4823, 0.7259], ["O", 0.8525, 0.6811, 0.6198], ["O", 0.3375, 0.3597, 0.6662], ["O", 0.9987, 0.4899, 0.6202], ["Zn", 0.3369, 0.4422, 0.7022], ["O", 0.4971, 0.684, 0.8704], ["Zn", 0.1747, 0.1807, 0.6442], ["Zn", 0.8537, 0.5121, 0.6446], ["O", 0.5078, 0.5113, 0.6193], ["Zn", 0.1879, 0.6755, 0.6423], ["O", 0.6685, 0.3325, 0.9653], ["O", 0.1685, 0.0063, 0.9149], ["O", 0.5109, 0.2, 0.674], ["Zn", 0.8191, 0.9875, 0.6497], ["O", 0.6355, 0.9816, 0.918], ["Zn", 0.9925, 0.0647, 0.7874], ["Zn", 0.5154, 0.3491, 0.9441], ["Ga", 0.5726, 0.8299, 0.8439], ["O", 0.8524, 0.3392, 0.6797], ["Ga", 0.6916, 0.4528, 0.8335], ["O", 0.5091, 0.5079, 0.9646], ["O", 0.4897, 0.0101, 0.9644], ["O", 0.7394, 0.7936, 0.6751], ["Zn", 0.5068, 0.8441, 0.9463], ["Zn", 0.3286, 0.0227, 0.9405], ["O", 0.5054, 0.1702, 0.9132], ["Zn", 0.6156, 0.1448, 0.6454], ["Zn", 0.3277, 0.1236, 0.6942], ["O", 0.7215, 0.7809, 0.7587], ["O", 0.5677, 0.7758, 0.8052], ["O", 0.821, 0.1567, 0.6203], ["O", 0.3841, 0.8071, 0.8371], ["Zn", 0.7765, 0.6506, 0.6968], ["O", 0.1693, 0.8457, 0.9639], ["O", 0.6477, 0.9947, 0.6699], ["Zn", 0.9531, 0.4721, 0.8868], ["Zn", 0.1169, 0.3601, 0.8473], ["Zn", 0.956, 0.4851, 0.8003], ["O", 0.7261, 0.3914, 0.7993], ["O", 0.6669, 0.3286, 0.6206], ["Zn", 0.8923, 0.9094, 0.7337], ["Ga", 0.0595, 0.208, 0.7042], ["Zn", 0.4978, 0.3386, 0.6454], ["O", 0.9196, 0.9058, 0.8124], ["O", 0.997, 0.9997, 0.6204], ["Zn", 0.3111, 0.3874, 0.7894], ["O", 0.2828, 0.5781, 0.7717], ["Zn", 0.5106, 0.2756, 0.7901], ["Zn", 0.1615, 0.681, 0.94], ["Zn", 0.821, 0.663, 0.8892], ["O", 0.4627, 0.6242, 0.7199], ["O", 0.9956, 0.9903, 0.9658], ["Zn", 0.9909, 0.3194, 0.9409], ["O", 0.2991, 0.179, 0.794], ["Zn", 0.9718, 0.3113, 0.6437], ["O", 0.8485, 0.3435, 0.9183], ["O", 0.1588, 0.704, 0.7263], ["Zn", 0.1463, 0.1631, 0.9469], ["O", 0.5076, 0.0837, 0.7899], ["O", 0.1544, 0.9784, 0.6741], ["O", 0.0098, 0.5076, 0.9645], ["O", 0.6631, 0.8303, 0.6195], ["O", 0.6657, 0.8302, 0.9649], ["Zn", 0.0509, 0.8696, 0.6408], ["Zn", 0.1187, 0.42, 0.7544], ["O", 0.026, 0.6884, 0.7946], ["Zn", 0.6712, 0.6643, 0.9422], ["O", 0.0045, 0.1618, 0.9185], ["Zn", 0.8377, 0.5011, 0.9401], ["Zn", 0.8416, 0.2018, 0.7537], ["O", 0.1302, 0.4068, 0.7116], ["Zn", 0.3336, 0.6996, 0.7374], ["Zn", 0.6813, 0.6656, 0.641], ["O", 0.331, 0.1806, 0.6201], ["O", 0.6555, 0.495, 0.9161], ["Zn", 0.4948, 0.8363, 0.6393], ["Zn", 0.75, 0.14, 0.6983], ["Zn", 0.6693, 0.3505, 0.6955], ["Ga", 0.2301, 0.1379, 0.7547], ["O", 0.8166, 0.8089, 0.9164], ["Zn", 0.1465, 0.856, 0.8848], ["O", 0.8842, 0.0904, 0.7229], ["O", 0.3347, 0.1849, 0.9642], ["O", 0.8263, 0.1608, 0.9649], ["O", 0.3796, 0.6864, 0.6673], ["Zn", 0.3083, 0.6746, 0.8759], ["O", 0.5039, 0.4457, 0.7763], ["Zn", 0.0512, 0.7622, 0.7557]]}, "structure_after_r2scan": {"lattice_angstrom": [[9.228, 5.328, 0.0], [-9.228, 5.328, 0.0], [0.0, 0.0, 46.916]], "sites_fractional": [["Si", 0.9976, 0.4955, 0.5838], ["Si", 0.1663, 0.8299, 0.5829], ["Si", 0.9996, 0.999, 0.5852], ["Si", 0.1654, 0.3359, 0.5842], ["Si", 0.3321, 0.6652, 0.5822], ["Si", 0.3308, 0.1659, 0.5851], ["Si", 0.5027, 0.5013, 0.584], ["Si", 0.6666, 0.8321, 0.5843], ["Si", 0.4979, 0.9979, 0.5842], ["Si", 0.6658, 0.3308, 0.5851], ["Si", 0.8362, 0.6673, 0.5836], ["Si", 0.8305, 0.1639, 0.5849], ["C", 0.1641, 0.6627, 0.57], ["C", 0.3325, 0.0001, 0.571], ["C", 0.1654, 0.1674, 0.5716], ["C", 0.3344, 0.499, 0.5706], ["C", 0.5001, 0.8326, 0.5706], ["C", 0.4993, 0.332, 0.5717], ["C", 0.6683, 0.6671, 0.5707], ["C", 0.8332, 0.9989, 0.5716], ["C", 0.6654, 0.165, 0.5711], ["C", 0.8324, 0.4978, 0.571], ["C", 0.0014, 0.8345, 0.5706], ["C", 0.9975, 0.3304, 0.5708], ["Si", 0.1657, 0.6657, 0.5301], ["Si", 0.3333, 0.0005, 0.5307], ["Si", 0.1663, 0.1667, 0.5309], ["Si", 0.3336, 0.4994, 0.5304], ["Si", 0.5004, 0.8335, 0.5304], ["Si", 0.4998, 0.3328, 0.5309], ["Si", 0.6669, 0.6669, 0.5305], ["Si", 0.8334, 0.9998, 0.5309], ["Si", 0.6665, 0.1665, 0.5308], ["Si", 0.833, 0.4993, 0.5307], ["Si", 0.0002, 0.8339, 0.5305], ["Si", 0.9992, 0.3325, 0.5306], ["C", 0.1667, 0.5, 0.5171], ["C", 0.3333, 0.8333, 0.5171], ["C", 0.1667, 1.0, 0.5171], ["C", 0.3333, 0.3333, 0.5171], ["C", 0.5, 0.6667, 0.5171], ["C", 0.5, 0.1667, 0.5171], ["C", 0.6667, 0.5, 0.5171], ["C", 0.8333, 0.8333, 0.5171], ["C", 0.6667, 1.0, 0.5171], ["C", 0.8333, 0.3333, 0.5171], ["C", 0.0, 0.6667, 0.5171], ["C", 0.0, 0.1667, 0.5171], ["Si", 0.1667, 0.5, 0.4768], ["Si", 0.3333, 0.8333, 0.4768], ["Si", 0.1667, 1.0, 0.4768], ["Si", 0.3333, 0.3333, 0.4768], ["Si", 0.5, 0.6667, 0.4768], ["Si", 0.5, 0.1667, 0.4768], ["Si", 0.6667, 0.5, 0.4768], ["Si", 0.8333, 0.8333, 0.4768], ["Si", 0.6667, 1.0, 0.4768], ["Si", 0.8333, 0.3333, 0.4768], ["Si", 0.0, 0.6667, 0.4768], ["Si", 0.0, 0.1667, 0.4768], ["C", 0.1667, 0.6667, 0.4633], ["C", 0.3333, 0.0, 0.4633], ["C", 0.1667, 0.1667, 0.4633], ["C", 0.3333, 0.5, 0.4633], ["C", 0.5, 0.8333, 0.4633], ["C", 0.5, 0.3333, 0.4633], ["C", 0.6667, 0.6667, 0.4633], ["C", 0.8333, 0.0, 0.4633], ["C", 0.6667, 0.1667, 0.4633], ["C", 0.8333, 0.5, 0.4633], ["C", 0.0, 0.8333, 0.4633], ["C", 0.0, 0.3333, 0.4633], ["Si", 0.1667, 0.6667, 0.4231], ["Si", 0.3333, 0.0, 0.4231], ["Si", 0.1667, 0.1667, 0.4231], ["Si", 0.3333, 0.5, 0.4231], ["Si", 0.5, 0.8333, 0.4231], ["Si", 0.5, 0.3333, 0.4231], ["Si", 0.6667, 0.6667, 0.4231], ["Si", 0.8333, 0.0, 0.4231], ["Si", 0.6667, 0.1667, 0.4231], ["Si", 0.8333, 0.5, 0.4231], ["Si", 0.0, 0.8333, 0.4231], ["Si", 0.0, 0.3333, 0.4231], ["C", 1.0, 0.5, 0.4098], ["C", 0.1667, 0.8333, 0.4098], ["C", 0.0, 0.0, 0.4098], ["C", 0.1667, 0.3333, 0.4098], ["C", 0.3333, 0.6667, 0.4098], ["C", 0.3333, 0.1667, 0.4098], ["C", 0.5, 0.5, 0.4098], ["C", 0.6667, 0.8333, 0.4098], ["C", 0.5, 1.0, 0.4098], ["C", 0.6667, 0.3333, 0.4098], ["C", 0.8333, 0.6667, 0.4098], ["C", 0.8333, 0.1667, 0.4098], ["Si", 1.0, 0.5, 0.3694], ["Si", 0.1667, 0.8333, 0.3694], ["Si", 0.0, 0.0, 0.3694], ["Si", 0.1667, 0.3333, 0.3694], ["Si", 0.3333, 0.6667, 0.3694], ["Si", 0.3333, 0.1667, 0.3694], ["Si", 0.5, 0.5, 0.3694], ["Si", 0.6667, 0.8333, 0.3694], ["Si", 0.5, 1.0, 0.3694], ["Si", 0.6667, 0.3333, 0.3694], ["Si", 0.8333, 0.6667, 0.3694], ["Si", 0.8333, 0.1667, 0.3694], ["C", 0.1667, 0.6667, 0.356], ["C", 0.3333, 0.0, 0.356], ["C", 0.1667, 0.1667, 0.356], ["C", 0.3333, 0.5, 0.356], ["C", 0.5, 0.8333, 0.356], ["C", 0.5, 0.3333, 0.356], ["C", 0.6667, 0.6667, 0.356], ["C", 0.8333, 0.0, 0.356], ["C", 0.6667, 0.1667, 0.356], ["C", 0.8333, 0.5, 0.356], ["C", 0.0, 0.8333, 0.356], ["C", 0.0, 0.3333, 0.356], ["H", 0.1667, 0.6667, 0.3332], ["H", 0.3333, 0.0, 0.3332], ["H", 0.1667, 0.1667, 0.3332], ["H", 0.3333, 0.5, 0.3332], ["H", 0.5, 0.8333, 0.3332], ["H", 0.5, 0.3333, 0.3332], ["H", 0.6667, 0.6667, 0.3332], ["H", 0.8333, 0.0, 0.3332], ["H", 0.6667, 0.1667, 0.3332], ["H", 0.8333, 0.5, 0.3332], ["H", 0.0, 0.8333, 0.3332], ["H", 0.0, 0.3333, 0.3332], ["Si", 0.0018, 0.5005, 1.0], ["Si", 0.1664, 0.8349, 0.9998], ["Si", 0.9975, 0.9966, 0.0007], ["Si", 0.1651, 0.3359, 0.9997], ["Si", 0.3324, 0.6691, 0.9984], ["Si", 0.3336, 0.1711, 0.0004], ["Si", 0.5013, 0.5031, 0.9995], ["Si", 0.6686, 0.8333, 0.0001], ["Si", 0.4985, 0.0027, 1.0], ["Si", 0.6681, 0.3327, 0.0006], ["Si", 0.8347, 0.6649, 0.0004], ["Si", 0.8319, 0.1643, 1.0], ["C", 0.1675, 0.6685, 0.0129], ["C", 0.3323, 0.0026, 0.013], ["C", 0.1657, 0.1678, 0.013], ["C", 0.3336, 0.5026, 0.0123], ["C", 0.5002, 0.8347, 0.0124], ["C", 0.501, 0.3354, 0.0131], ["C", 0.6681, 0.6671, 0.0134], ["C", 0.8331, 0.9994, 0.0137], ["C", 0.666, 0.1659, 0.0135], ["C", 0.8344, 0.499, 0.0135], ["C", 0.0001, 0.8321, 0.0137], ["C", 0.9986, 0.333, 0.0134], ["Si", 0.1669, 0.6669, 0.0534], ["Si", 0.333, 0.0004, 0.0535], ["Si", 0.1664, 0.1669, 0.0535], ["Si", 0.3334, 0.5008, 0.0531], ["Si", 0.4999, 0.8334, 0.0532], ["Si", 0.5001, 0.3337, 0.0536], ["Si", 0.6669, 0.6667, 0.0536], ["Si", 0.8331, 0.9998, 0.0537], ["Si", 0.6666, 0.1663, 0.0537], ["Si", 0.8336, 0.4997, 0.0537], ["Si", 1.0, 0.8328, 0.0537], ["Si", 0.9996, 0.3332, 0.0535], ["C", 0.1667, 0.5, 0.067], ["C", 0.3333, 0.8333, 0.067], ["C", 0.1667, 1.0, 0.067], ["C", 0.3333, 0.3333, 0.067], ["C", 0.5, 0.6667, 0.067], ["C", 0.5, 0.1667, 0.067], ["C", 0.6667, 0.5, 0.067], ["C", 0.8333, 0.8333, 0.067], ["C", 0.6667, 1.0, 0.067], ["C", 0.8333, 0.3333, 0.067], ["C", 0.0, 0.6667, 0.067], ["C", 0.0, 0.1667, 0.067], ["Si", 0.1667, 0.5, 0.1073], ["Si", 0.3333, 0.8333, 0.1073], ["Si", 0.1667, 1.0, 0.1073], ["Si", 0.3333, 0.3333, 0.1073], ["Si", 0.5, 0.6667, 0.1073], ["Si", 0.5, 0.1667, 0.1073], ["Si", 0.6667, 0.5, 0.1073], ["Si", 0.8333, 0.8333, 0.1073], ["Si", 0.6667, 1.0, 0.1073], ["Si", 0.8333, 0.3333, 0.1073], ["Si", 0.0, 0.6667, 0.1073], ["Si", 0.0, 0.1667, 0.1073], ["C", 0.1667, 0.6667, 0.1208], ["C", 0.3333, 0.0, 0.1208], ["C", 0.1667, 0.1667, 0.1208], ["C", 0.3333, 0.5, 0.1208], ["C", 0.5, 0.8333, 0.1208], ["C", 0.5, 0.3333, 0.1208], ["C", 0.6667, 0.6667, 0.1208], ["C", 0.8333, 0.0, 0.1208], ["C", 0.6667, 0.1667, 0.1208], ["C", 0.8333, 0.5, 0.1208], ["C", 0.0, 0.8333, 0.1208], ["C", 0.0, 0.3333, 0.1208], ["Si", 0.1667, 0.6667, 0.161], ["Si", 0.3333, 0.0, 0.161], ["Si", 0.1667, 0.1667, 0.161], ["Si", 0.3333, 0.5, 0.161], ["Si", 0.5, 0.8333, 0.161], ["Si", 0.5, 0.3333, 0.161], ["Si", 0.6667, 0.6667, 0.161], ["Si", 0.8333, 0.0, 0.161], ["Si", 0.6667, 0.1667, 0.161], ["Si", 0.8333, 0.5, 0.161], ["Si", 0.0, 0.8333, 0.161], ["Si", 0.0, 0.3333, 0.161], ["C", 1.0, 0.5, 0.1743], ["C", 0.1667, 0.8333, 0.1743], ["C", 0.0, 0.0, 0.1743], ["C", 0.1667, 0.3333, 0.1743], ["C", 0.3333, 0.6667, 0.1743], ["C", 0.3333, 0.1667, 0.1743], ["C", 0.5, 0.5, 0.1743], ["C", 0.6667, 0.8333, 0.1743], ["C", 0.5, 1.0, 0.1743], ["C", 0.6667, 0.3333, 0.1743], ["C", 0.8333, 0.6667, 0.1743], ["C", 0.8333, 0.1667, 0.1743], ["Si", 1.0, 0.5, 0.2147], ["Si", 0.1667, 0.8333, 0.2147], ["Si", 0.0, 0.0, 0.2147], ["Si", 0.1667, 0.3333, 0.2147], ["Si", 0.3333, 0.6667, 0.2147], ["Si", 0.3333, 0.1667, 0.2147], ["Si", 0.5, 0.5, 0.2147], ["Si", 0.6667, 0.8333, 0.2147], ["Si", 0.5, 1.0, 0.2147], ["Si", 0.6667, 0.3333, 0.2147], ["Si", 0.8333, 0.6667, 0.2147], ["Si", 0.8333, 0.1667, 0.2147], ["C", 0.1667, 0.6667, 0.2281], ["C", 0.3333, 0.0, 0.2281], ["C", 0.1667, 0.1667, 0.2281], ["C", 0.3333, 0.5, 0.2281], ["C", 0.5, 0.8333, 0.2281], ["C", 0.5, 0.3333, 0.2281], ["C", 0.6667, 0.6667, 0.2281], ["C", 0.8333, 0.0, 0.2281], ["C", 0.6667, 0.1667, 0.2281], ["C", 0.8333, 0.5, 0.2281], ["C", 0.0, 0.8333, 0.2281], ["C", 0.0, 0.3333, 0.2281], ["H", 0.1667, 0.6667, 0.2509], ["H", 0.3333, 0.0, 0.2509], ["H", 0.1667, 0.1667, 0.2509], ["H", 0.3333, 0.5, 0.2509], ["H", 0.5, 0.8333, 0.2509], ["H", 0.5, 0.3333, 0.2509], ["H", 0.6667, 0.6667, 0.2509], ["H", 0.8333, 0.0, 0.2509], ["H", 0.6667, 0.1667, 0.2509], ["H", 0.8333, 0.5, 0.2509], ["H", 0.0, 0.8333, 0.2509], ["H", 0.0, 0.3333, 0.2509], ["Zn", 0.6088, 0.3283, 0.8892], ["O", 0.7924, 0.4518, 0.8671], ["O", 0.1581, 0.3342, 0.9648], ["O", 0.7075, 0.5123, 0.6662], ["Zn", 0.3566, 0.5247, 0.6423], ["Zn", 0.575, 0.7571, 0.6907], ["O", 0.3052, 0.8049, 0.902], ["O", 0.9578, 0.3246, 0.8253], ["Zn", 0.3845, 0.9535, 0.8199], ["O", 0.0062, 0.6538, 0.9138], ["Ga", 0.5155, 0.0431, 0.7522], ["O", 0.2471, 0.9525, 0.8454], ["Zn", 0.9193, 0.9437, 0.8524], ["O", 0.8057, 0.0398, 0.7843], ["O", 0.0911, 0.9626, 0.7592], ["O", 0.4984, 0.3174, 0.8516], ["Zn", 0.8214, 0.1303, 0.8216], ["O", 0.0155, 0.167, 0.6666], ["O", 0.9576, 0.7575, 0.7209], ["O", 0.8398, 0.6596, 0.9654], ["Zn", 0.4843, 0.9802, 0.8985], ["Zn", 0.995, 0.8322, 0.9401], ["Ga", 0.6487, 0.8636, 0.7726], ["Zn", 0.2897, 0.1543, 0.8396], ["Zn", 0.0586, 0.8073, 0.8258], ["Zn", 0.7603, 0.7231, 0.8009], ["Zn", 0.3524, 0.6423, 0.8093], ["O", 0.9711, 0.799, 0.8648], ["O", 0.3129, 0.4536, 0.8273], ["O", 0.6914, 0.1802, 0.7357], ["O", 0.1644, 0.3519, 0.6195], ["O", 0.9448, 0.3886, 0.7619], ["O", 0.4959, 0.9923, 0.619], ["O", 0.5231, 0.8744, 0.7474], ["O", 0.3284, 0.6637, 0.6172], ["Zn", 0.0505, 0.5018, 0.6996], ["O", 0.6793, 0.595, 0.8315], ["O", 0.1409, 0.4866, 0.8765], ["Zn", 0.6794, 0.1686, 0.9392], ["O", 0.0493, 0.6287, 0.6704], ["Zn", 0.485, 0.503, 0.8504], ["O", 0.7558, 0.981, 0.85], ["O", 0.1663, 0.8183, 0.6176], ["O", 0.1338, 0.2368, 0.7701], ["O", 0.246, 0.2108, 0.7166], ["Zn", 0.8204, 0.9812, 0.9297], ["Zn", 0.1296, 0.7962, 0.6975], ["O", 0.3314, 0.6835, 0.9629], ["O", 0.3766, 0.0746, 0.7375], ["Zn", 0.1079, 0.1022, 0.8929], ["Zn", 0.7689, 0.3909, 0.7535], ["Zn", 0.5887, 0.5483, 0.7453], ["O", 0.113, 0.1535, 0.8544], ["O", 0.7067, 0.4754, 0.7261], ["O", 0.8426, 0.6698, 0.6182], ["O", 0.3517, 0.3662, 0.6653], ["O", 0.9968, 0.4881, 0.6195], ["Zn", 0.3483, 0.4271, 0.7034], ["O", 0.5064, 0.6696, 0.8714], ["Zn", 0.1864, 0.2119, 0.6428], ["Zn", 0.8649, 0.5293, 0.6423], ["O", 0.5109, 0.5091, 0.6194], ["Zn", 0.1777, 0.6679, 0.6393], ["O", 0.6692, 0.3293, 0.9654], ["O", 0.1717, 0.9935, 0.9151], ["O", 0.5306, 0.2043, 0.6735], ["Zn", 0.8332, 0.9845, 0.6488], ["O", 0.6369, 0.9743, 0.9182], ["Zn", 0.0212, 0.0521, 0.7883], ["Zn", 0.5172, 0.3484, 0.945], ["Ga", 0.5834, 0.8149, 0.8446], ["O", 0.8658, 0.3284, 0.6819], ["Ga", 0.6949, 0.434, 0.834], ["O", 0.5097, 0.5067, 0.9645], ["O", 0.4909, 0.0065, 0.9646], ["O", 0.7568, 0.7937, 0.6755], ["Zn", 0.5079, 0.8393, 0.9469], ["Zn", 0.3309, 0.0197, 0.9419], ["O", 0.5066, 0.1601, 0.9136], ["Zn", 0.6342, 0.1475, 0.6439], ["Zn", 0.3581, 0.1203, 0.6967], ["O", 0.7333, 0.7553, 0.7597], ["O", 0.5799, 0.7601, 0.806], ["O", 0.8247, 0.1599, 0.6202], ["O", 0.396, 0.7947, 0.838], ["Zn", 0.8004, 0.653, 0.6963], ["O", 0.1695, 0.8413, 0.9642], ["O", 0.6657, 0.9996, 0.6685], ["Zn", 0.9604, 0.4627, 0.8874], ["Zn", 0.1228, 0.3484, 0.8479], ["Zn", 0.963, 0.4712, 0.8012], ["O", 0.7225, 0.3822, 0.7981], ["O", 0.6659, 0.3275, 0.6203], ["Zn", 0.9144, 0.8998, 0.7353], ["Ga", 0.0719, 0.1949, 0.7042], ["Zn", 0.5089, 0.3399, 0.6454], ["O", 0.9384, 0.8933, 0.8131], ["O", 0.0045, 0.0009, 0.6208], ["Zn", 0.3187, 0.3742, 0.791], ["O", 0.3001, 0.5653, 0.7726], ["Zn", 0.5129, 0.2537, 0.7899], ["Zn", 0.1643, 0.6754, 0.941], ["Zn", 0.8266, 0.6538, 0.8907], ["O", 0.4774, 0.6086, 0.7208], ["O", 0.9961, 0.9878, 0.966], ["Zn", 0.9909, 0.3136, 0.9416], ["O", 0.3047, 0.1598, 0.7981], ["Zn", 0.9702, 0.3114, 0.6445], ["O", 0.8484, 0.3357, 0.9187], ["O", 0.174, 0.6892, 0.7276], ["Zn", 0.1477, 0.1627, 0.9482], ["O", 0.5193, 0.0668, 0.7917], ["O", 0.194, 0.9704, 0.6776], ["O", 0.0095, 0.5032, 0.9648], ["O", 0.666, 0.8295, 0.6198], ["O", 0.6684, 0.8276, 0.9649], ["Zn", 0.1542, 0.9605, 0.6389], ["Zn", 0.1342, 0.4118, 0.7548], ["O", 0.0405, 0.676, 0.7955], ["Zn", 0.6745, 0.6616, 0.9426], ["O", 0.0082, 0.156, 0.919], ["Zn", 0.8402, 0.4945, 0.9411], ["Zn", 0.8637, 0.1821, 0.755], ["O", 0.1412, 0.3933, 0.7126], ["Zn", 0.3494, 0.685, 0.7375], ["Zn", 0.6897, 0.6698, 0.6404], ["O", 0.3219, 0.1653, 0.6206], ["O", 0.6595, 0.4904, 0.9162], ["Zn", 0.5031, 0.8431, 0.6411], ["Zn", 0.7586, 0.1276, 0.6993], ["Zn", 0.6946, 0.3562, 0.6931], ["Ga", 0.262, 0.1487, 0.755], ["O", 0.823, 0.8048, 0.9167], ["Zn", 0.1517, 0.8425, 0.8859], ["O", 0.8997, 0.074, 0.7234], ["O", 0.335, 0.1827, 0.9642], ["O", 0.8264, 0.1568, 0.9652], ["O", 0.4019, 0.6898, 0.6687], ["Zn", 0.318, 0.6627, 0.8767], ["O", 0.4575, 0.3693, 0.7644], ["Zn", 0.0733, 0.7579, 0.7563]]}, "definitions": "The barrier for holes is the channel's valence edge less the insulator's, and that for electrons is the insulator's conduction edge less the channel's. By our own rule, the glass's valence edge passes over one filled level for every 20 anions, which in oxides usually puts it 0.2 to 0.7 eV under the highest, and with nitrogen can put it further. Its conduction edge passes over up to as many empty levels that are spread over fewer than ten atoms.", "run_times": ["r²SCAN and HSE06 on the channel's crystal (8 atoms): 8 s on 16 vCPUs (Intel Xeon).", "melt, quench and vibrations of the glass with PET-MAD, 6 runs (131 atoms): 1,532 to 5,170 s each on 4 vCPUs (AMD EPYC, Intel Xeon).", "r²SCAN relaxation of the glass in the DFT code, 6 runs (131 atoms): 187 to 1,003 s each on 16 vCPUs (AMD EPYC, Intel Xeon).", "levels of the glass in the DFT code, once with HSE06 and twice with dielectric-dependent PBE0, 6 runs (131 atoms): 828 to 1,138 s each on 16 vCPUs (Intel Xeon).", "melt and quench of the insulator on the channel with PET-MAD, 10 runs (309 atoms): 700 to 1,623 s each on 16 vCPUs (AMD EPYC, Intel Xeon).", "r²SCAN relaxation of the stack in the DFT code, 10 runs (405 atoms): 390 to 910 s each on 16 vCPUs (AMD EPYC, Intel Xeon)."]}